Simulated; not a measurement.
{"formula": "Sc6MgTe2", "space_group": "P-62m", "property": "plasma frequency and Fermi velocity", "method": {"name": "r²SCAN", "program": "The DFT code and BoltzTraP2 26.3.1", "known_error": "In our tests on 28 metals, its plasma frequencies missed the measured ones by 13% in the median and were mostly too high, most of all in the magnets Fe and FeSn, at 1.7 and 2.6 times the measured."}, "notes": ["BoltzTraP2 interpolated the bands from 108 irreducible k-points. The sums over the Fermi surface are at 300 K, without spin–orbit coupling. The plasma frequency is Drude's, unscreened. All electrons are taken to have one mean free path λ, which isn't calculated. Correlations that make electrons heavier are left out.", "These are the figures of the magnetic order that is given, and can change much with that order."], "caution": "The crystal's structure or ground state is in some doubt; see the notes after the results.", "values": {"plasma_frequency_eV": 2.23, "rms_fermi_velocity_1e5_m_per_s": 2.37, "resistivity_times_mean_free_path_1e-16_ohm_m2": 25.0, "lowest_plasma_frequency_eV": 1.48, "highest_plasma_frequency_eV": 3.25, "resistivity_times_mean_free_path_along_best_axis_1e-16_ohm_m2": 12.4, "resistivity_times_mean_free_path_along_worst_axis_1e-16_ohm_m2": 50.7, "spin_polarisation_of_current_percent": 9}, "structure": {"cell": {"a": 7.903, "c": 3.889}, "sites": [["Sc", "3f", 0.3997, 0, 0], ["Sc", "3g", 0.7385, 0, 0.5], ["Mg", "1a", 0, 0, 0], ["Te", "2d", "1/3", "2/3", 0.5]], "relaxed_in": "r²SCAN", "starting_structure": "a calculated one from the Alexandria database"}, "ground_state": {"method": "r²SCAN", "program": "dft", "energy_above_hull_meV_per_atom": 81, "magnetic_order": "ferromagnetic", "kind_of_order_is_decided_in_this_method": false}, "notes_on_the_results": {"notes": ["The plasma frequency is 1.48 eV in the ab plane and 3.25 along c, with a root mean square of 2.23.", "The resistivity times λ is 50.7 × 10⁻¹⁶ Ω m² in the ab plane and 12.4 along c, with a harmonic mean of 25.0.", "The mean plasma frequency is 1.65 eV for the majority spin and 1.50 eV for the minority spin, which add in squares. In these sums the two spins have 0.44 and 0.35 states per eV and atom, with root-mean-square velocities of 2.35 and 2.41 × 10⁵ m/s. With one relaxation time, the current's spin polarisation is 9%, in favour of the majority spin.", "The remaining notes are on the crystal's structure and ground state.", "The magnetic order is undecided, since the lowest states are too close to rank with confidence. DFT often gives a metal weak moments that the real one lacks, so this one's may not be real."]}, "run_times": {"this_property": ["r²SCAN single point with band energies, 3 runs (9 atoms, 686 k-points, spin-polarised): from 35 s (bands at 49 k-points) to 63 s (bands at 108 k-points) on 16 vCPUs (Intel Xeon), summing to 2.6 min.", "BoltzTraP2, band interpolation and Boltzmann transport, 2 runs (9 atoms, 14 bands): 3 s (49 irreducible k-points) and 3 s (108 irreducible k-points) on 4 vCPUs (AMD EPYC).", "Together these used 42 vCPU-minutes."]}}